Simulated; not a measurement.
{"formula": "FeNiIr2", "space_group": "I4/mmm", "property": "magnetic ground state among collinear orders", "method": {"name": "r²SCAN", "program": "dft", "known_error": "On metals of V to Ni other than oxides and halides in our tests, it told rightly whether a magnet has a net moment or is an antiferromagnet in 82 of 96, made strong magnets' net moments 14% too large on average, and gave moments to 13 of 22 that have no magnetic order. Its competing phases and elements may have used any of our builds. Put on one zero, their energies agreed within 0.13 meV per atom in nine of ten, but about one magnetic run in fifty ended in another state."}, "notes": ["The moments are spins alone, and a site's is that within a sphere whose radius is about 0.4 of its atom's shortest bond.", "The values with spin–orbit coupling rest on a further run, with no atom moved and the spins started along c. All the others leave it out.", "r²SCAN puts the magnetic metals Cr, Fe and Co too low in energy beside many of their compounds, so one that has been made can seem unstable, most of all where that element is among its competing phases.", "Plain r²SCAN's moments in the antiferromagnetic metals that we tested were about right where the measured ones are large, but 1 to 2 μB too high where those are about 2 μB or less. Plain r²SCAN also gives moments, small or large, to many metals that have no magnetic order."], "caution": "Some of these results are doubtful; see the notes after them.", "structure": {"cell": {"a": 3.832, "c": 7.005}, "sites": [["Fe", "2a", 0, 0, 0], ["Ni", "2b", 0, 0, 0.5], ["Ir", "4d", 0, 0.5, 0.25]], "relaxed_in": "r²SCAN", "starting_structure": "a calculated one from the Alexandria database"}, "values": {"magnetic_order": "antiferromagnetic", "kind_of_order_is_decided_in_this_method": true, "net_moment_μB_per_formula_unit": 0.0, "site_moments_μB": {"Fe": [3.1, -3.1], "Ni": [0.84, -0.84]}, "with_spin_orbit": {"sizes_of_spin_moments_μB": {"Fe": 3.08, "Ni": 0.8}}, "without_it_on_the_same_k_points": {"sizes_of_spin_moments_μB": {"Fe": 3.1, "Ni": 0.84}}, "list_of_orders": [{"order": "the ground state's order (spins opposed in all of the Fe–Fe pairs at 3.83 Å, half at 4.43 Å, half at 7.00 Å and none at 7.02 Å)", "energy_meV_per_magnetic_atom": -32}, {"order": "spins opposed in none of the Fe–Fe pairs at 3.83 Å, all at 4.43 Å, all at 7.00 Å and none at 7.02 Å", "energy_meV_per_magnetic_atom": -21}, {"order": "parallel spins on Fe with Ni opposed", "energy_meV_per_magnetic_atom": 0}, {"order": "spins opposed in half of the Fe–Fe pairs at 3.83 Å, half at 4.43 Å, half at 7.00 Å and all at 7.02 Å", "energy_meV_per_magnetic_atom": 33}]}, "ground_state": {"method": "r²SCAN", "program": "dft", "energy_above_hull_meV_per_atom": 32}, "notes_on_the_results": {"notes": ["By their coarse meshes of k-points, the list's energies can be several meV off.", "Spins are opposed in half of the Fe–Ni pairs at 2.71 Å and in none at 3.50 Å. The spins form alternating (110) layers, 2.7 Å apart.", "This is the lowest state found from eight collinear starts. The list's distances and energies, per Fe or Ni atom, are from rougher runs with fewer k-points, on the structure relaxed from parallel spins. With the two compared states relaxed and with the full k-points, this state lies 31 meV per Fe or Ni atom below the state whose large Fe spins are parallel. The list leaves out further states, from +56 up.", "By our own fit to the orders' energies, the couplings compete. So a non-collinear order, which this search leaves out, is likely to be lower."]}}